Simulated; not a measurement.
{"formula": "Ba3Pt4Zn7", "space_group": "C2/m", "property": "electric field gradients and quadrupole couplings", "method": {"name": "r²SCAN", "program": "dft", "known_error": "These runs use's own PAW data, which differ from the ground state's."}, "notes": ["The gradients are for atoms at rest. Vzz is the tensor's principal value of largest size. A coupling is the size of eQVzz/h, for the isotope's tabulated quadrupole moment Q (Stone, IAEA, INDC(NDS)-0833, 2021). A site's number counts its element's sites in the structure's order.", "Spin–orbit coupling is left out, which can move the gradients at and beside Pt. In our tests it moved some heavy elements' by next to nothing, and Bi's in Bi₂Se₃ by over half."], "caution": "The crystal's structure or ground state is in some doubt; see the notes after the results.", "structure": {"cell": {"a": 16.923, "b": 4.444, "c": 10.877, "beta": 130.96}, "sites": [["Ba", "2a", 0, 0, 0], ["Ba", "4i", 0.2961, 0, 0.3103], ["Pt", "4i", 0.0992, 0, 0.8012], ["Pt", "4i", 0.3157, 0, 0.6203], ["Zn", "2c", 0, 0, 0.5], ["Zn", "4i", 0.1106, 0, 0.3824], ["Zn", "4i", 0.2998, 0, 1.0138], ["Zn", "4i", 0.5064, 0, 0.7475]], "relaxed_in": "r²SCAN", "starting_structure": "a guess, made by putting other elements into a known structure and scaling its cell"}, "values": {"sites": {"Ba1": {"Vzz_1e21_V_per_m2": -16.6, "asymmetry": 0.53, "isotope": "137Ba", "quadrupole_coupling_size_MHz": 94.7, "highest_NQR_line_MHz": 49.5}, "Ba2": {"Vzz_1e21_V_per_m2": 16.0, "asymmetry": 0.71, "isotope": "137Ba", "quadrupole_coupling_size_MHz": 91.1, "highest_NQR_line_MHz": 49.2}, "Pt1": {"Vzz_1e21_V_per_m2": 13.3, "asymmetry": 0.02, "Vzz_axis": "at 41° to its shortest bond (to Zn)"}, "Pt2": {"Vzz_1e21_V_per_m2": 31.0, "asymmetry": 0.29, "Vzz_axis": "at 65° to its shortest bond (to Zn)"}, "Zn1": {"Vzz_1e21_V_per_m2": -12.5, "asymmetry": 0.32, "isotope": "67Zn", "quadrupole_coupling_size_MHz": 36.9, "highest_NQR_line_MHz": 10.8}, "Zn2": {"Vzz_1e21_V_per_m2": 8.34, "asymmetry": 0.17, "isotope": "67Zn", "quadrupole_coupling_size_MHz": 24.6, "highest_NQR_line_MHz": 7.34}, "Zn3": {"Vzz_1e21_V_per_m2": 10.2, "asymmetry": 0.4, "isotope": "67Zn", "quadrupole_coupling_size_MHz": 30.0, "highest_NQR_line_MHz": 8.74}, "Zn4": {"Vzz_1e21_V_per_m2": 10.5, "asymmetry": 0.12, "isotope": "67Zn", "quadrupole_coupling_size_MHz": 31.1, "highest_NQR_line_MHz": 9.3}}}, "ground_state": {"method": "r²SCAN", "program": "dft", "energy_above_hull_meV_per_atom": 49, "magnetic_order": "none"}, "notes_on_the_results": {"notes": ["By Löwdin's projections in the DFT code, Pt1's d orbitals hold 9.32 electrons, and dxy + dx²−y² − (dxz + dyz)/2 − dz² is −0.02, with z along the axis of Vzz; Pt2's d orbitals hold 9.29 electrons, and dxy + dx²−y² − (dxz + dyz)/2 − dz² is −0.06, with z along the axis of Vzz. These counts move charge from anions to cations, so they compare only between sites with like neighbours, and to about 0.03 electron. A positive imbalance makes Vzz more positive, but uneven p orbitals, which aren't counted, often outweigh it.", "The gradient at Pt1 and Pt2 is what is left of large parts that cancel.", "At Ba1, Ba2, Zn1, Zn2, Zn3 and Zn4, a coarser mesh of k-points may change the gradient by up to a quarter, or by 0.04 × 10²¹ V/m² where it is small.", "We haven't compared a gradient at Pt1 and Pt2 with measurement, so the known error doesn't cover it.", "The remaining notes are on the crystal's structure and ground state.", "The crystal's relaxation moved far from the starting structure."]}, "run_times": {"this_property": ["r²SCAN single point with electric field gradients (14 atoms, 648 k-points): 44 s on 16 vCPUs (Intel Xeon).", "r²SCAN single point with electric field gradients on a coarser k-mesh as a check (14 atoms, 288 k-points): 66 s on 4 vCPUs (Intel Xeon).", "r²SCAN single point (14 atoms, 288 k-points): 24 s on 16 vCPUs (AMD EPYC).", "Together these used 23 vCPU-minutes."]}}